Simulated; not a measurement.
{"film": "ZrSi2", "face": "ZrSi₂(021)", "precursor": "ZrBr4", "co_reactants": ["Si2H6"], "about": "A calculated cycle of thermal atomic layer deposition (ALD), in growth on one face of the film itself, so it says nothing of nucleation on another material. Its values are calculated, and use a measurement only where they say so. The precursor and the process may never have been tried, and volatility wasn't calculated. * marks an adsorbed species, (g) a gas and (s) a solid. Formulas show which atoms are joined, and no multiple bonds.", "caveat": "In rev-vdW-DF2's tests of this slab with Cl, CO and an adatom, a finer k-mesh than the energies' moved an energy of adsorption by up to 0.02 eV (1.3%), a wider cell (where the site was the same) by 0.03 eV (2.3%), and more held layers by 0.10 eV (7.1%), where the percentages are of those energies' mean size. By rev-vdW-DF2's static energies this ending would take up more Si even at the film's Si-poor limit, so a lone fragment here binds to a face that would probably be partly covered.", "series": ["Thermal ALD on ZrSi₂(021) with Si2H6, in which the metal's precursor changes", "Thermal ALD on ZrSi₂(021) from ZrBr4, in which the co-reactant changes", "Thermal ALD from ZrBr4 and Si2H6, in which the film or its face changes"], "conditions": "ZrBr4 at 10 Pa for 2 s, then Si2H6 at 100 Pa for 10 s, each followed by 5 s in vacuum.", "method": {"slab": "The slab was cut from the crystal at rev-vdW-DF2's lattice (a = 3.698, b = 14.789, c = 3.674 Å), and is 8.9 Å thick, with its lowest 56% of atoms held and Si outermost. In rev-vdW-DF2 it had the lowest surface energy, by only 2.8%, of 36 endings of 9 low-index faces that aren't polar, each in its smallest cell, at chemical potentials midway between those of the film's equilibria with its two neighbouring solids.", "dft": "Plane-wave PAW DFT in our DFT code. Each adsorbed fragment and each step was calculated alone on a slab about 11 to 14 Å wide. Learned potentials proposed poses and paths, and rev-vdW-DF2 gave the structures and the adsorbates' harmonic vibrations. r²SCAN+rVV10, optB88-vdW and RPBE are single points on those. optB88-vdW is close kin to rev-vdW-DF2, so their agreement shows little. RPBE has no dispersion, and can leave a molecule unbound on those structures, which acts as a false barrier to its landing, so its kinetics means little for bulky precursors.", "network": "The steps were listed by rule: the loss of each ligand, the scissions of small fragments, chosen transfers of H and of ligands, and the ways to volatile products. A step outside that list may be faster. A metal complex or silane that any of our cycles doses is taken only in the pose in which it lands, even where a step makes it on the face. Some have a form that is lower by 0.2 to about 2 eV, so such a step can be far too slow.", "rates": "Harmonic transition-state theory, on the adsorbates' own modes less a saddle's lowest, with those under 50 cm⁻¹ raised to that, and ideal gases with their full entropy. There's no tunnelling, and equivalent paths count once. Diffusion and a molecule's landing in its adsorbed state are assumed to have no barrier. An atom joins or leaves a solid, with no barrier, as a bare adatom. On a flat face a lone one usually lies well above the solid, so the last ligand may leave more easily at a real step or island. A metal atom can also do so with one of the face's O, as at a kink, and in a further run with one halogen. Either can give etching, which may or may not be real. Where DFT's layers of a compound film's own elements, or of Al or Zn, gather into islands, atoms also pass straight between those and the solids, which can speed etching as well as growth, though a step's values are a lone adatom's. Other atoms first have to leave theirs.", "simulation": "Our own mean-field rate equations, with 15 sites a nm² and nothing fitted to measurements, ran from the clean face for up to 100 cycles. Residues can go on building up for thousands, so even a growth that isn't marked as still changing may later fall, or stop. By-products never return, one with a metal, Si or B but no C or H leaves no faster than its vapour pressure in that functional allows (where it isn't also a reactant, and the calculated solids and 100 Pa of O2 can make it up; RPBE's is often many powers of ten above the others', and can give false etching), and the face keeps its structure. In a cycle, residues stay on top and block the face, and a solid that their chemical potentials favour is only noted. The precursor was also run by itself, on the steps that all its cycles on this face share, and once more with its metal's carbides, nitrides, oxides and phosphides free to grow and one atomic layer of the film within reach. Any carbon of its own can also become graphite, with no barrier, in a third such run, and in no other. In those three its own O, and its N except on a nitride, are crowded as its other fragments are. No other solid has a surface of its own, so the model can miss the growth of an oxide that ends a real window. The cycles ended sooner only where they repeated exactly, or were very slow to integrate. Any others are marked as still changing if their deposit varied by over 5% plus 0.005 atoms a nm² in the last 30, unless they swing. A swing's mean can depend on the time steps. The metal and each calculated compound of the film's two elements can grow, with no barrier to nucleation or to mixing, though a bare metal atom reaches a compound only through its pure solid, and one atomic layer of the earlier film can react in each cycle, or in the whole of a reactant's run by itself. Many windows rest on that depth. Si or B that nothing takes up stays adsorbed, so its dose limits itself by assumption. Bare foreign adatoms that are under 1e-20 a site name no solid, unless the face also holds islands of them, or bare carbon chains.", "crowding": "A fragment's binding weakens as in DFT's layers of it, or of one with the same two or more atoms other than H, and steeply beyond the densest, which a small cell can make too sharp for a large ligand. Any other, and NH3, is raised by the layer's spreading pressure times its van der Waals footprint, and if it's volatile by at most its binding. Any attraction in DFT's layers is left out, unless single atoms gather into islands. A gas with a calculated vapour pressure counts as volatile above 1e-4 Pa, a sharp switch that can itself start or stop the growth. Only this cycle's own layers lend their curves, so another cycle on this face may crowd the same fragment differently. A molecule that may lie on top of the layer takes almost no room, so one that evaporates slowly can pile up past a layer. A metal complex's saddle is raised as its reactants are, and any other by the mean of its two sides. There are no hydrogen bonds between unlike species, so NH3 and H2O are hindered too much. In 5678 of our rev-vdW-DF2 calculations of a fragment or a saddle in a layer of another, made after this rule was chosen, the mean rise was 0.52 eV, and 0.80 eV by this rule, whose mean error was 0.50 eV (77% of the rises' mean size). 40% of those layers were of O, CO, Cl or F, and 75% on pure metals. A full layer can jam, since a step's products need their whole size in it, which can give a false lack of growth. Growth can be very sensitive to those sizes: making one residue 7% smaller cut one cycle's a hundredfold, and giving fragments that differ only in H their own sizes, in place of one, moved some onsets by over 200 K, in several functionals alike. The model also assumes that H crowds only H, that bare metal atoms crowd only each other, that a co-reactant's own O, N, halogen, Si, B, Al or Zn species crowd only each other (but for O beside a halide or oxide precursor), and that all the rest crowd each other. In DFT's layers those groups do crowd each other. The assumption stands in for a real layer's defects and for reactions on top of it, so the groups' amounts can add up to more than a real face holds. One further run has a single group."}, "checks_against_measurements": ["This model missed our pass mark against published processes (70% of each outcome right, and temperatures within 50 K, better than guessing their median and 75% in order). So did an earlier version, whose cases guided its changes. It ran at its own doses, on flat faces, and is fitted to no case, but wasn't built blind to any. Growth counted, self-limited or not, at any temperature that the paper tried, unless one foreign solid stayed favoured. The figures are rev-vdW-DF2's. Its new cases are too few for a pass. Of 6 processes that grew the metal, it grew it in 3, but all of those are just old cases with one more dose. In 6 that grew an oxide or a nitride, it grew no metal, but nothing else either. For 7 precursors, its temperatures of decomposition were a mean 219 K from the published ones (42% of the absolute temperature; +162 K with its sign), or 120 K (23%; +40 K) if their carbon can become graphite, against 85 K for guessing their median. Many of the published ones are only upper bounds, and one is disputed. On the old cases, which are no test of the changes, it grew the metal in 19 of the 24 that did (RPBE in 4, and rev-vdW-DF2 in 2 if every adsorbate crowds every other), and wrongly in 3 of the 11 that didn't. It was off by 78 K (16%; +58 K) in 18 lowest reported temperatures of growth, against 47 K for guessing, and by 267 K (50%; +255 K) in 8 of decomposition, or 126 K (24%; +37 K) with graphite, against 86 K. Temperatures outside 50 to 650 °C count as those ends, and without graphite 9 of the 15 precursors didn't decompose below 650 °C. Most of the processes that grew the metal burn the ligands of Ru, Rh or Ir, and none confirms the model's growth from a chloride, or of a silicide or an aluminide.", "The model also missed our pass mark on published processes for Co, Cu, Ni, Pt, W and four nitrides, with no silicide or aluminide among them. They were listed beforehand, but the model was then changed after runs on closely related cycles, and a few weren't calculated. In rev-vdW-DF2 it grew the metal in 13 of 15 that did (7 if every adsorbate crowds every other, and 4 in RPBE), though two of those were only a Cu precursor's own decomposition. The count stayed at 13 until more of nitrogen's steps were added, which made it 14, but that came after these results had been seen, so the gain is no test. It grew the metal in just 2 of 12 more that had been set aside as poorer tests. It grew a conducting nitride in 2 of 10 that did, and only from 450 °C. Of 28 that gave an oxide, another nitride or nothing, it wrongly grew the conductor in 11 (4 with that crowding), and nothing in 14. With O₂ or O₃ as the only co-reactant, all 12 processes of Co, Cu, Ni and W really gave oxides, but it gave the metal in 7. It was off by a mean 122 K (23% of the absolute temperature; +89 K with its sign) in 11 lowest reported temperatures of growth, most of all on the nitrides, against 79 K for guessing their median. In 11 temperatures of decomposition, many only bounds and none on Cu or Ni, it was off by 264 K (51%; +264 K), or 135 K (26%; +84 K) with graphite, against 66 K. Those figures count as 650 °C the 2 that didn't grow below that, and the 7 that didn't decompose (1 with graphite).", "Against the tabulated enthalpies of 26 whole reactions of 12 precursors (halides, carbonyls and RuO₄), for each molecule of precursor, the mean absolute error was 1.57 eV (47% of the mean size) in rev-vdW-DF2, 1.59 (47%) in r²SCAN+rVV10, 1.94 (57%) in optB88-vdW and 1.76 (52%) in RPBE. Every one was too far uphill in every method, so the methods' spread doesn't show this error. VASP repeated three of them in all but RPBE, and was a further 0.05 to 0.36 eV uphill (2% to 13% of the error). In rev-vdW-DF2, 93 differences between them of over 0.3 eV (5.1 on average) were 15% off, and 95% had the right sign. So rev-vdW-DF2 missed our pass mark (0.5 eV and 15%). For 3 that burn two precursors' ligands, the mean absolute error was 5.53 eV (8.9% of the mean size) in rev-vdW-DF2, 4.46 (7.1%) in r²SCAN+rVV10, 5.67 (9.1%) in optB88-vdW and 4.88 (7.8%) in RPBE. So rev-vdW-DF2 missed our pass mark (the same).", "Against 15 barriers of small molecules on Ru, Rh, Ir and NiAl, derived from measurements (three are those of functionals that match molecular beams, one of them RPBE), the mean absolute error was 0.41 eV (46% of the mean size) in rev-vdW-DF2, 0.50 (55%) in r²SCAN+rVV10, 0.35 (39%) in optB88-vdW and 0.16 (18%) in RPBE. On average rev-vdW-DF2 put the 7 from the gas 0.56 eV (77%) too low, the 5 splittings on the surface 0.29 eV (31%) too low and the 3 recombinations 0.28 eV (22%) too high. In rev-vdW-DF2, 29 differences between them of over 0.2 eV (0.87 on average) were 58% off, and 86% had the right sign. So rev-vdW-DF2 missed our pass mark (0.2 eV and 25%, with differences under 50% off and 85% right in sign). RPBE met it. Trends between faces are barely tested. No measured case had a halogen, a precursor or a large ligand, or was on Mo or a silicide.", "Against 9 binding energies of H, O and small molecules on Ru, Rh and Ir, derived from measurements, the mean absolute error was 0.33 eV (29% of the mean size) in rev-vdW-DF2, 0.49 (43%) in r²SCAN+rVV10, 0.33 (29%) in optB88-vdW and 0.29 (25%) in RPBE. In rev-vdW-DF2, all of them were too strong. RPBE's error is mostly that of NH₃ and two alkanes, which it binds too weakly or not at all. In rev-vdW-DF2, 7 differences between them of over 0.2 eV (0.61 on average) were 25% off, and 100% had the right sign. So rev-vdW-DF2 missed our pass mark (0.2 eV and 25%, with differences under 50% off and 85% right in sign). Trends between faces are barely tested. No measured case had a halogen, a precursor or a large ligand, or was on Mo or a compound."], "this_network": {"fragments": 27, "steps": {"with a saddle": 30, "with no saddle on their lowest proposed path": 1, "with an estimated top": 5, "dropped, since a fragment of theirs falls apart by itself": 1}, "layers": 6}, "how_steps_are_given": "Each functional's list is the reaction energy and the barrier (electronic, in eV), and log10 of the rate constant per second at 200, 300 and 400 °C. All are for the bare face, and count from reactants that lie apart, so crowding changes them. A rate is the constant times each reactant's coverage, and a landing's is for one site at its dose's pressure. The bonds and the prefactor are rev-vdW-DF2's, and the prefactor goes with the electronic barrier at 300 °C. The lists of fastest steps rank only scissions, chosen transfers and desorption, and not additions or most other reverse steps, which may be faster.", "cycle": {"simulation": "rev-vdW-DF2's at 400 °C", "outcome": "self-limited growth", "its last cycle's balance for each Zr atom, to two figures, without traces but with side reactions, which an endless supply of gas can make huge": "ZrBr4(g) + 2 Si2H6(g) → ZrSi2(s) + 2 SiBr2(g) + 6 H2(g)", "route": "One closed route along that cycle's net flows, for one unit of ZrSi2. Others run beside it, so its net reaction needn't be the balance.", "net": {"reaction": "ZrBr4(g) + 2 Si2H6(g) → ZrSi2(s) + 2 SiBr2(g) + 6 H2(g)", "electronic energy, and free energy at 200, 300 and 400 °C with each gas at 1 bar, in eV": {"rev-vdW-DF2": [2.44, -0.51, -1.06, -1.62], "r²SCAN+rVV10": [3.36, 0.41, -0.14, -0.7], "optB88-vdW": [2.9, -0.05, -0.6, -1.16], "RPBE": [3.13, 0.18, -0.37, -0.92]}, "agreement": "The functionals agree on the sign at 300 °C, where they differ by up to 0.92 eV, or 170% of its mean size."}, "doses": [{"dose": "ZrBr4", "sum": "ZrBr4(g) + 4 Si* → ZrSi2(s) + 2 SiBr2(g)", "steps": [{"step": "ZrBr4(g) → ZrBr4*", "rev-vdW-DF2": [-1.75, 0.0, 3.6, 3.6, 3.5], "r²SCAN+rVV10": [-1.73, 0.0, 3.6, 3.6, 3.5], "optB88-vdW": [-1.71, 0.0, 3.6, 3.6, 3.5], "RPBE": [-0.05, 0.0, -1.3, -1.1, -1.0]}, {"step": "ZrBr4* + Si* → ZrBr3* + SiBr*", "rev-vdW-DF2": [-0.41, 0.31, 9.3, 9.9, 10.3], "r²SCAN+rVV10": [-0.46, 0.35, 8.9, 9.6, 10.0], "optB88-vdW": [-0.28, 0.31, 9.2, 9.8, 10.2], "RPBE": [-0.54, 0.47, 7.6, 8.4, 9.1], "bonds_at_the_saddle": "Zr–Br 3.19 Å, Br–Si 3.28 Å", "log10_prefactor": 12.6}, {"step": "ZrBr3* → ZrBr2* + Br*", "rev-vdW-DF2": [-0.07, 0.67, 5.6, 6.9, 7.8], "r²SCAN+rVV10": [-0.16, 0.77, 4.6, 6.0, 7.0], "optB88-vdW": [-0.05, 0.69, 5.4, 6.7, 7.6], "RPBE": [-0.26, 0.67, 5.6, 6.8, 7.7], "bonds_at_the_saddle": "Zr–Br 3.55 Å", "log10_prefactor": 12.8}, {"step": "ZrBr2* → ZrBr* + Br*", "rev-vdW-DF2": [0.05, 0.73, 4.9, 6.2, 7.2], "r²SCAN+rVV10": [0.0, 0.84, 3.7, 5.2, 6.3], "optB88-vdW": [0.07, 0.74, 4.8, 6.1, 7.1], "RPBE": [0.0, 0.77, 4.5, 5.9, 6.9], "bonds_at_the_saddle": "Zr–Br 3.17 Å", "log10_prefactor": 12.6}, {"step": "ZrBr* → Zr* + Br*", "rev-vdW-DF2": [0.58, 1.1, 0.6, 2.6, 4.1], "r²SCAN+rVV10": [0.59, 1.26, -1.1, 1.2, 2.9], "optB88-vdW": [0.66, 1.17, -0.1, 2.1, 3.6], "RPBE": [0.82, 1.42, -2.8, -0.1, 1.7], "bonds_at_the_saddle": "Zr–Br 3.37 Å", "log10_prefactor": 12.3}, {"step": "Br* + Si* → SiBr*", "rev-vdW-DF2": [0.46, 0.94, 2.5, 4.3, 5.5], "r²SCAN+rVV10": [0.5, 1.15, 0.4, 2.5, 4.0], "optB88-vdW": [0.5, 0.94, 2.6, 4.3, 5.6], "RPBE": [0.21, 0.98, 2.2, 4.0, 5.3], "bonds_at_the_saddle": "Si–Br 2.69 Å", "log10_prefactor": 12.6}, {"step": "SiBr* + Br* → SiBr2*", "times": "2", "rev-vdW-DF2": [0.97, 1.12, 0.7, 2.8, 4.2], "r²SCAN+rVV10": [1.02, 1.28, -1.0, 1.3, 3.0], "optB88-vdW": [0.88, 1.06, 1.2, 3.2, 4.6], "RPBE": [0.91, 1.12, 0.6, 2.7, 4.2], "bonds_at_the_saddle": "Si–Br 2.55 Å", "log10_prefactor": 12.6}, {"step": "SiBr2* → SiBr2(g)", "times": "2", "rev-vdW-DF2": [2.38, 2.38, -7.5, -3.2, -0.3], "r²SCAN+rVV10": [2.77, 2.77, -11.6, -6.6, -3.2], "optB88-vdW": [2.33, 2.33, -6.9, -2.8, 0.1], "RPBE": [1.65, 1.65, 0.3, 3.2, 5.2], "log10_prefactor": 17.7}, {"step": "Zr* → Zr(s)", "reaction_energy_eV": {"rev-vdW-DF2": 0.42, "r²SCAN+rVV10": 0.54, "optB88-vdW": 0.37, "RPBE": 0.44}}, {"step": "1/2 Zr(s) + Si* → 1/2 ZrSi2(s)", "times": "2", "reaction_energy_eV": {"rev-vdW-DF2": -0.78, "r²SCAN+rVV10": -0.8, "optB88-vdW": -0.73, "RPBE": -0.72}}]}, {"dose": "Si2H6", "sum": "2 Si2H6(g) → 6 H2(g) + 4 Si*", "steps": [{"step": "Si2H6(g) → Si2H6*", "times": "2", "rev-vdW-DF2": [-0.55, 0.0, 5.0, 5.0, 4.9], "r²SCAN+rVV10": [-0.53, 0.0, 5.0, 5.0, 4.9], "optB88-vdW": [-0.52, 0.0, 5.0, 5.0, 4.9], "RPBE": [0.39, 0.39, -2.9, -2.0, -1.3]}, {"step": "Si2H6* → SiH3SiH2* + H*", "times": "2", "rev-vdW-DF2": [-1.4, 0.08, 12.1, 12.2, 12.2], "r²SCAN+rVV10": [-1.55, 0.1, 12.0, 12.0, 12.1], "optB88-vdW": [-1.3, 0.16, 11.3, 11.5, 11.6], "RPBE": [-1.33, 0.08, 12.1, 12.2, 12.2], "bonds_at_the_saddle": "Si–H 1.78 Å", "log10_prefactor": 12.9}, {"step": "SiH3SiH2* → SiH2* + SiH3*", "times": "2", "rev-vdW-DF2": [-0.72, 0.48, 7.9, 8.7, 9.3], "r²SCAN+rVV10": [-0.89, 0.5, 7.7, 8.6, 9.2], "optB88-vdW": [-0.66, 0.54, 7.3, 8.3, 9.0], "RPBE": [-0.7, 0.51, 7.6, 8.5, 9.2], "bonds_at_the_saddle": "Si–Si 2.69 Å", "log10_prefactor": 13.0}, {"step": "SiH3* → SiH2* + H*", "times": "2", "rev-vdW-DF2": [-0.27, 0.48, 8.3, 9.1, 9.6], "r²SCAN+rVV10": [-0.37, 0.5, 8.2, 9.0, 9.5], "optB88-vdW": [-0.17, 0.59, 7.2, 8.2, 8.8], "RPBE": [-0.21, 0.56, 7.5, 8.4, 9.1], "bonds_at_the_saddle": "Si–H 2.18 Å", "log10_prefactor": 13.3}, {"step": "SiH2* → SiH* + H*", "times": "4", "rev-vdW-DF2": [-0.47, 0.27, 10.9, 11.3, 11.6], "r²SCAN+rVV10": [-0.57, 0.28, 10.8, 11.3, 11.6], "optB88-vdW": [-0.46, 0.3, 10.6, 11.1, 11.4], "RPBE": [-0.48, 0.26, 11.0, 11.4, 11.7], "bonds_at_the_saddle": "Si–H 2.05 Å", "log10_prefactor": 13.7}, {"step": "SiH* → Si* + H*", "times": "4", "rev-vdW-DF2": [-0.23, 0.49, 8.5, 9.3, 9.8], "r²SCAN+rVV10": [-0.21, 0.64, 6.9, 7.9, 8.7], "optB88-vdW": [-0.22, 0.51, 8.2, 9.1, 9.7], "RPBE": [-0.18, 0.52, 8.1, 8.9, 9.6], "bonds_at_the_saddle": "Si–H 2.09 Å", "log10_prefactor": 13.6}, {"step": "2 H* → H2*", "times": "6", "rev-vdW-DF2": [0.97, 1.3, 0.1, 2.5, 4.1], "r²SCAN+rVV10": [1.15, 1.46, -1.6, 1.0, 2.9], "optB88-vdW": [0.96, 1.33, -0.2, 2.1, 3.8], "RPBE": [0.93, 1.29, 0.2, 2.5, 4.1], "bonds_at_the_saddle": "H–H 1.20 Å", "log10_prefactor": 13.8}, {"step": "H2* → H2(g)", "times": "6", "rev-vdW-DF2": [0.14, 0.14, 13.0, 13.1, 13.1], "r²SCAN+rVV10": [0.17, 0.17, 13.0, 13.1, 13.1], "optB88-vdW": [0.11, 0.11, 13.0, 13.1, 13.1], "RPBE": [-0.06, 0.0, 13.0, 13.1, 13.1], "log10_prefactor": 14.3}]}]}, "competing_reactions": {"fastest_steps_of_each_reactant_and_ligand": {"ZrBr4*": [{"step": "ZrBr4* + Si* → ZrBr3* + SiBr*", "values": "as above"}, {"step": "ZrBr4* → ZrBr3* + Br*", "rev-vdW-DF2": [-0.87, 0.31, 9.3, 9.9, 10.3], "r²SCAN+rVV10": [-0.97, 0.23, 10.1, 10.5, 10.8], "optB88-vdW": [-0.78, 0.29, 9.5, 10.0, 10.4], "RPBE": [-0.75, 0.18, 10.7, 11.0, 11.2], "bonds_at_the_saddle": "Zr–Br 3.45 Å", "log10_prefactor": 12.6}, {"step": "ZrBr4* → ZrBr4(g)", "rev-vdW-DF2": [1.75, 1.75, -0.2, 2.9, 5.0], "r²SCAN+rVV10": [1.73, 1.73, 0.0, 3.0, 5.1], "optB88-vdW": [1.71, 1.71, 0.2, 3.2, 5.3], "RPBE": [0.05, 0.05, 13.0, 13.1, 13.1], "log10_prefactor": 18.2}], "Si2H6*": [{"step": "Si2H6* → SiH3SiH2* + H*", "values": "as above"}, {"step": "Si2H6* → Si2H6(g)", "rev-vdW-DF2": [0.55, 0.55, 10.9, 11.8, 12.4], "r²SCAN+rVV10": [0.53, 0.53, 11.0, 11.9, 12.5], "optB88-vdW": [0.52, 0.52, 11.2, 12.0, 12.5], "RPBE": [-0.39, 0.0, 13.0, 13.1, 13.1], "log10_prefactor": 16.6}, {"step": "Si2H6* → 2 SiH3*", "note": "Its top is the highest of several saddles.", "rev-vdW-DF2": [-1.85, 0.13, 11.3, 11.5, 11.7], "r²SCAN+rVV10": [-2.07, 0.12, 11.4, 11.6, 11.7], "optB88-vdW": [-1.8, 0.1, 11.5, 11.7, 11.9], "RPBE": [-1.82, 0.01, 12.5, 12.5, 12.5], "bonds_at_the_saddle": "Si–Si 2.37 Å", "log10_prefactor": 12.6}]}, "the_precursor_alone": {"about": "One dose and purge of the precursor on the clean face at 400 °C, in rev-vdW-DF2's simulation.", "gases_given_off_less_taken_up_per_nm2": {"ZrBr4(g)": -0.76}, "left_on_each_nm2": {"Si*": 4.2, "Br*": 3.0}, "one_of_its_routes": "ZrSi2(s) + ZrBr4(g) → 2 ZrSi(s) + 4 Br*", "steps": [{"step": "ZrBr4(g) → ZrBr4*", "values": "as above"}, {"step": "ZrBr4* → ZrBr3* + Br*", "values": "as above"}, {"step": "ZrBr3* → ZrBr2* + Br*", "values": "as above"}, {"step": "ZrBr2* → ZrBr* + Br*", "values": "as above"}, {"step": "ZrBr* → Zr* + Br*", "values": "as above"}, {"step": "Zr* → Zr(s)", "values": "as above"}, {"step": "ZrSi2(s) → ZrSi(s) + Si*", "times": "2", "reaction_energy_eV": {"rev-vdW-DF2": -0.1, "r²SCAN+rVV10": -0.19, "optB88-vdW": -0.13, "RPBE": -0.17}}, {"step": "1/2 Zr(s) + Si* → 1/2 ZrSi2(s)", "times": "2", "values": "as above"}]}, "by_thermodynamics": {"about": "Each reactant's most favourable overall reaction by itself or with the film, whatever its rate, among the calculated solids and this network's gases, by rev-vdW-DF2's free energy at 300 °C.", "ZrBr4": "none", "Si2H6": {"reaction": "Si2H6(g) → 2 Si(s) + 3 H2(g)", "electronic energy, and free energy at 200, 300 and 400 °C with each gas at 1 bar, in eV": {"rev-vdW-DF2": [-0.58, -1.56, -1.74, -1.92], "r²SCAN+rVV10": [-0.48, -1.46, -1.64, -1.82], "optB88-vdW": [-0.52, -1.49, -1.67, -1.86], "RPBE": [-0.12, -1.1, -1.28, -1.46]}, "agreement": "The functionals agree on the sign at 300 °C, where they differ by up to 0.46 eV, or 29% of its mean size."}}, "decomposition_in_the_gas": {"method": "Single points in Gaussian bases in our DFT code, on PBE0-D3(BJ) structures, for the single steps that a search with the learned potential OrbMol-v2 found likeliest. Saddles have transition-state theory's rates, and bonds that break without one a ceiling, from rejoining at every collision. The rates are for 10 Pa of the vapour in 100 Pa of N2, and are forward ones alone, so less is lost where the products rejoin. Surfaces, chains and routes of several steps aren't counted, and can be far faster. Against 5 measured rates of silanes' and aluminium alkyls' eliminations at high pressure, the rates were off by a mean factor of 18.1 in ωB97M-V, 19.8 in PBE0-D3(BJ) and 86.0 in r²SCAN-D4. As free-energy barriers, in ωB97M-V, 8 differences between them of over 0.2 eV (0.68 on average) were 29% off, and 100% had the right sign. So ωB97M-V missed our pass mark (tenfold, with differences under 50% off and 85% right in sign). No transition metal's rate was checked, nor the slowing at low pressure. These rates aren't in the simulation.", "ZrBr4": {"fastest_at_400_°C": "ZrBr4 → ZrBr3 + Br", "log10 of a ceiling on the calculated channels' forward rate per second at 200, 300 and 400 °C": {"ωB97M-V": [-26.1, -18.9, -14.0], "PBE0-D3(BJ)": [-27.4, -20.0, -14.9], "r²SCAN-D4": [-28.3, -20.7, -15.5], "ωB97M(2)": [-27.6, -20.1, -15.0], "CCSD(T)": [-27.6, -20.1, -15.0]}}, "Si2H6": {"fastest_at_400_°C": "Si2H6 → SiH4 + SiH2", "doubts": ["Some of these results are doubtful; see the notes after them."], "log10 of the calculated channels' forward rate per second at 200, 300 and 400 °C": {"ωB97M-V": [-7.6, -3.8, -1.2], "PBE0-D3(BJ)": [-9.8, -5.4, -2.5], "r²SCAN-D4": [-9.9, -5.5, -2.6], "ωB97M(2)": [-8.0, -4.1, -1.5], "CCSD(T)": [-8.0, -4.1, -1.5]}, "notes_on_the_results": {"doubts": ["This molecule is one of the check's. At 327 °C and high pressure, ωB97M-V's rate for single molecules is 25 times too fast."]}}}}, "simulated_growth": {"about": "Simulated every 25 °C. Growth is the metal's atoms a nm² in the last cycle, and counts from 0.15. It's unlimited, as in chemical vapour deposition, if it's over 30 or if a dose of the precursor by itself still deposits over a quarter as much after 200 to 1,900 s of it, on the shared steps, which lack any traps or routes that this cycle's add. That deposit may then still be changing, by tenfold or more. What one reactant deposits otherwise is named at about that share, and etching is a net loss of the metal. Such rates assume an endless supply of gas. Self-limited growth needn't be saturated, since the cycle may clear the residues that stop a reactant by itself. A window is where growth is self-limited, the metal's share of the deposit is within 9 at.% of the film's, the precursor doesn't go on depositing with its residues, and no foreign solid is named. One is named only if it's favoured at the end of every dose (in unlimited growth, of the precursor's), among the elements and the incomplete set of compounds, nearly all binary, that were calculated. The face also has to hold over one atom a nm² of each of its foreign elements, even if only in whole ligands, so a solid may be favoured within a window too. Of several, the one that gains most for each of its atoms is named, though another may be more stable. All four functionals put every checked deposition from a halide, a carbonyl or RuO4 too far uphill, by about half of its enthalpy's mean size, so a lack of growth, or etching, may be false even where they agree.", "doubt": "Whether rev-vdW-DF2 has a window rests on which adsorbates are assumed to crowd each other.", "rev-vdW-DF2": {"°C": [100, 150, 200, 250, 300, 350, 400], "Zr in a cycle": [0, 0, 0.0055, 0.045, 0.08, 0.12, 0.59], "Si in a cycle": [0, 0, 0.011, 0.09, 0.16, 0.24, 1.2], "Zr from the precursor alone": [0, 0, 0.028, 0, 0, 0, 0], "at_350_°C_where_the_cycles_give_no_growth": {"left_on_each_nm2": {"Si*": 16, "Br*": 3.3}, "most_limiting_step": "SiBr2* → SiBr2(g), in the dose and purge of ZrBr4. Its barrier on the bare face is 2.38 eV. Made ten times faster both ways, it raises the growth a few cycles later from 0.12 to 0.31, the most of 9 tried that pile up no residue. Over the last 20 of 200 more cycles the mean growth is 0.31 with that haste, and 0.12 without."}}, "r²SCAN+rVV10": {"outcomes": {"50 to 425 °C": "no growth of ZrSi2", "450 to 650 °C": "self-limited growth"}, "°C": [100, 150, 200, 250, 300, 350, 400], "Zr in a cycle": [0, 0, 0, 0, 0, 0.011, 0.037], "Si in a cycle": [0, 0, 0.005, 0, 0.0066, 0.022, 0.074], "Zr from the precursor alone": [0, 0, 0, 0.023, 0, 0, 0], "at_400_°C_where_the_cycles_give_no_growth": {"left_on_each_nm2": {"Si*": 16, "Br*": 3.3}, "most_limiting_step": "SiBr2* → SiBr2(g), in the dose and purge of ZrBr4. Its barrier on the bare face is 2.77 eV. Made ten times faster both ways, it raises the growth a few cycles later from 0.037 to 0.1, the most of 9 tried that pile up no residue. Over the last 20 of 200 more cycles the mean growth is 0.1 with that haste, and 0.037 without."}}, "optB88-vdW": {"°C": [100, 150, 200, 250, 300, 350, 400], "Zr in a cycle": [0, 0, 0, 0.034, 0.062, 0.093, 0.41], "Si in a cycle": [0, 0, 0.0079, 0.068, 0.12, 0.18, 0.82], "Zr from the precursor alone": [0, 0, 0.017, 0.017, 0, 0, 0], "at_350_°C_where_the_cycles_give_no_growth": {"left_on_each_nm2": {"Si*": 16, "Br*": 3.3}, "most_limiting_step": "SiBr2* → SiBr2(g), in the dose and purge of ZrBr4. Its barrier on the bare face is 2.33 eV. Made ten times faster both ways, it raises the growth a few cycles later from 0.093 to 0.24, the most of 8 tried that pile up no residue. Over the last 20 of 200 more cycles the mean growth is 0.24 with that haste, and 0.093 without."}}, "RPBE": {"outcomes": {"50 to 650 °C": "no growth of ZrSi2"}, "°C": [100, 150, 200, 250, 300, 350, 400], "Zr in a cycle": [0, 0, 0, 0, 0, 0, 0.012], "Si in a cycle": [0, 0, 0, 0, 0, 0.0077, 0.013], "Zr from the precursor alone": [0, 0, 0, 0, 0, 0, 0], "at_400_°C_where_the_cycles_give_no_growth": {"left_on_each_nm2": {"Si*": 6.6, "Br*": 0.74}, "most_limiting_step": "SiBr2* → SiBr2(g), in the dose and purge of Si2H6. Its barrier on the bare face is 1.65 eV. Made ten times faster both ways, it raises the growth a few cycles later from 0.012 to 0.026, the most of 10 tried that pile up no residue. Over the last 20 of 200 more cycles the mean growth is 0.024 with that haste, and 0.012 without."}}, "rev-vdW-DF2, if every adsorbate crowds every other": {"50 to 425 °C": "no growth of ZrSi2", "450 to 650 °C": "self-limited growth"}}, "one_simulated_cycle": {"about": "Cycle 4 of rev-vdW-DF2's simulation at 400 °C, on each nm². Only the largest amounts are given.", "doses": [{"dose": "ZrBr4", "gases_given_off_less_taken_up": {"SiBr2(g)": 0.87, "ZrBr4(g)": -0.59}, "left_after_its_purge": {"Si*": 14, "Br*": 3.3, "SiBr*": 0.58}, "change_in_solids": {"ZrSi2(s)": 0.59}}, {"dose": "Si2H6", "gases_given_off_less_taken_up": {"H2(g)": 3.5, "Si2H6(g)": -1.2, "SiBr2(g)": 0.31}, "left_after_its_purge": {"Si*": 16, "Br*": 3.3}, "change_in_solids": {}}]}, "simulated_window_up_to_400_°C": {"rev-vdW-DF2": "375 to 400 °C", "r²SCAN+rVV10": "none", "optB88-vdW": "375 to 400 °C", "RPBE": "none", "agreement": "The functionals disagree on whether there is one.", "rev-vdW-DF2, if every adsorbate crowds every other": "none", "rev-vdW-DF2, if a metal atom can join or leave the film with one halogen, as at a kink": "350 to 400 °C"}}